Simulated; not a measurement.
{"formula": "FeAs3O9", "space_group": "Cc", "property": "magnetic ordering temperature, exchange couplings and magnons", "method": {"name": "r²SCAN+U (U = 2.5 eV on Fe) fit to collinear orders' energies, with a classical Monte Carlo", "program": "The DFT code and UppASD 6.0.2", "known_error": "On oxides and fluorides with a U it was mostly too low, and came within a quarter of the measured ordering temperature for 7 of 9 in our first test but only 1 of 11 in a second, where it gave 0.1 to 2 times the measured one, and it was far too high for a ferromagnetic iodide."}, "notes": ["These values belong to the calculated collinear order, which may well not be the real one, and another order would have others.", "The couplings are from the energies of collinear orders, with the relaxed crystal held. 20 runs were made, in cells of up to 52 atoms. The k-meshes have 16 to 36 points.", "The magnons are from linear spin-wave theory without anisotropy.", "The Curie–Weiss temperature is much rougher than an ordering temperature, and can have the wrong sign where couplings compete.", "A coupling's neighbours are the number of such pairs that an atom of its first site has, on average.", "With the same couplings, quantum spins S would have mean-field and Curie–Weiss temperatures (S + 1)/S times as large as these classical ones.", "With a U the couplings and magnons may still be too strong. Classical spins order too low, which can hide that in the temperature.", "The remaining notes are on the crystal's structure and ground state.", "In our tests on oxides, the gap in r²SCAN with a U missed measured ones by 0.5 eV on average, and was about as often too wide as too narrow.", "r²SCAN+U can choose the wrong magnetic order, or give one to a crystal that really has none."], "values": {"neel_temperature_K": 8.8, "mean_field_temperature_K": 15, "curie_weiss_temperature_K": -17, "model_keeps_the_order": true, "magnon_bandwidth_meV": 1.7, "fastest_magnon_speed_km_per_s": 1.1, "slowest_magnon_speed_km_per_s": 0.36, "mean_spins_with_what_they_induce_μB": {"Fe": 5.0}, "chief_couplings": [{"pair": "Fe–Fe", "distance_Å": 5.5, "neighbours": 2, "spins": "opposed", "J_meV": -0.06}, {"pair": "Fe–Fe", "distance_Å": 5.82, "neighbours": 2, "spins": "opposed", "J_meV": -0.34}, {"pair": "Fe–Fe", "distance_Å": 6.06, "neighbours": 2, "spins": "opposed", "J_meV": -1.44}, {"pair": "Fe–Fe", "distance_Å": 6.71, "neighbours": 2, "spins": "parallel", "J_meV": 0.03}, {"pair": "Fe–Fe", "distance_Å": 7.62, "neighbours": 2, "spins": "parallel", "J_meV": -0.1}, {"pair": "Fe–Fe", "distance_Å": 7.62, "neighbours": 2, "spins": "parallel", "J_meV": -0.01}, {"pair": "Fe–Fe", "distance_Å": 8.51, "neighbours": 2, "spins": "opposed", "J_meV": -0.25}, {"pair": "Fe–Fe", "distance_Å": 8.54, "neighbours": 2, "spins": "parallel", "J_meV": -0.05}]}, "structure": {"cell": {"a": 13.671, "b": 6.713, "c": 9.796, "beta": 127.26}, "sites": [["Fe", "4a", 0, 0.2339, 0], ["As", "4a", 0.132, 0.105, 0.8184], ["As", "4a", 0.2386, 0.454, 0.724], ["As", "4a", 0.3665, 0.0793, 0.6778], ["O", "4a", 0.0164, 0.1055, 0.829], ["O", "4a", 0.1256, 0.0507, 0.1839], ["O", "4a", 0.1426, 0.345, 0.7632], ["O", "4a", 0.1506, 0.3857, 0.0702], ["O", "4a", 0.2601, 0.2688, 0.6186], ["O", "4a", 0.2785, 0.0911, 0.0129], ["O", "4a", 0.3644, 0.4708, 0.4084], ["O", "4a", 0.4031, 0.029, 0.3538], ["O", "4a", 0.4758, 0.1673, 0.6714]], "relaxed_in": "r²SCAN+U (U = 2.5 eV on Fe)", "starting_structure": "a calculated one from the Alexandria database"}, "ground_state": {"method": "r²SCAN+U", "program": "dft", "energy_above_hull_meV_per_atom": 23, "magnetic_order": "antiferromagnetic"}, "notes_on_the_results": {"notes": ["They are fitted to E = −Σ J e·e over pairs of unit vectors, so a positive J favours parallel spins. There are 9 couplings, out to 8.5 Å, which take in those of longer bonds. Of the couplings, 1 is too small to tell from none, and taken as none. The fit misses the energies by 0.01 meV per spin, where those energies span 4.2 meV per spin.", "All of one atom's couplings add up to: Fe +3.93 meV. In such a sum each counts as positive where it favours this order. In the model, parallel spins lie 4.2 meV per spin above this order, with the structure held.", "In the model this order is stable against every small turn, so no spiral, canting or other order lies lower."]}, "run_times": {"this_property": ["r²SCAN+U single point, 20 runs (spin-polarised): from 17 s (26 atoms, 36 k-points) to 50 s (52 atoms, 18 k-points) on 16 vCPUs (AMD EPYC), summing to 11 min.", "UppASD, classical Heisenberg Monte Carlo temperature scan with the model's ground state and spin waves (2 spins and 16 couplings per cell, supercells of some thousands of spins): 15 s on 16 vCPUs (Intel Xeon).", "Together these used 3.1 vCPU-hours."]}}